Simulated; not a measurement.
{"formula": "Cr2FeIr", "space_group": "Immm", "property": "magnetocrystalline anisotropy and orbital moments", "method": {"name": "r²SCAN with spin–orbit coupling, in the projected form, by second variation, summed by tetrahedra", "program": "dft", "known_error": "On 20 ferromagnetic metals in our tests, given their measured structures and orders, it had the measured easy direction for 16 and the anisotropy constant within a factor of two for 10, but another order can reverse its sign. r²SCAN has no unique form for spins that can tilt. On 60 random magnets with small cells, in the DFT code but with smearing, older PAW data and coarser k-meshes, the spin–orbit part in its multicollinear form, which we trust less, differed from the projected form's by a median of 21%, and had the other sign for 6. In the projected form, second variation came within 10% of self-consistent runs for 56 of the 58 of those that had both."}, "notes": ["In the calculated order, spins are opposed in all of the Cr–Cr pairs at 2.59 Å and in all of the Cr–Fe pairs at 2.63 Å. The real crystal's pattern can be another.", "With so heavy an element, second variation can be a third off a self-consistent result.", "An element's sites are numbered as they come in the structure.", "The remaining notes are on the crystal's structure and ground state.", "r²SCAN puts the magnetic metals Cr, Fe and Co too low in energy beside many of their compounds, so one that has been made can seem unstable, most of all where that element is among its competing phases.", "r²SCAN can give a metal moments that are too large, or that the real one lacks, and can choose the wrong order.", "r²SCAN's large moments on Cr made several metals' volumes over 5% too large in our tests."], "caution": "Some of these results are doubtful; see the notes after them.", "values": {"anisotropy_constant_MJ_per_m3": 4.43, "anisotropy_energy_meV_per_magnetic_atom": 0.49, "easy_axis": "a", "hard_axis": "c", "direction_is_clear_of_the_k_point_error": true, "orbital_moments_μB": {"spins along a": {"Cr": 0.016, "Fe": 0.078, "Ir": 0.062}, "spins along b": {"Cr": 0.022, "Fe": 0.067, "Ir": 0.03}}}, "structure": {"cell": {"a": 3.545, "b": 3.777, "c": 7.945}, "sites": [["Cr", "4i", 0, 0, 0.2439], ["Fe", "2b", 0, 0.5, 0.5], ["Ir", "2d", 0.5, 0, 0.5]], "relaxed_in": "r²SCAN", "starting_structure": "a calculated one from the Alexandria database"}, "ground_state": {"method": "r²SCAN", "program": "dft", "energy_above_hull_meV_per_atom": 101, "magnetic_order": "antiferromagnetic"}, "notes_on_the_results": {"notes": ["Spin–orbit coupling is added to the collinear state by second variation. In r²SCAN the spin moments within atomic spheres are Cr ±2.76, Fe ±2.92, Ir ±0.25 μB. The magnetic atoms are taken to be those of Cr and Fe.", "The easiest direction is a. Spins along b cost 0.49 meV per magnetic atom more, and along c, the hardest, 0.80. The barrier between the first two is K = 4.43 MJ/m³, to within about 0.38 from the k-points and how they are summed.", "In meV per magnetic atom, the energy along b less that along a is made of +0.54 from spin–orbit coupling in second variation with smearing, +0.00 from removing the smearing and −0.04 from the dipolar fields between the atoms (without a sample's shape). Half the change in each element's spin–orbit energy is Cr +0.09, Fe +0.13, Ir +0.34. That splits what two elements cause together equally between them, and would add up to the first part if second order were exact.", "Orbital moments are means over a site's atoms, projected on orthogonalised (Löwdin) atomic orbitals, in second variation, and positive where parallel to the atom's spin.", "The dipolar part is summed over the spin density of the run without spin–orbit coupling. It leaves out each atom's field on itself, taking an atom to be all the points that lie nearest to it.", "In its projected form, r²SCAN sees the spin density only along the direction that is being tested, so a tilt of the spins away from that direction has no exchange field.", "The finest k-mesh has 3,920 points. The directions' energies are summed on it by tetrahedra, which have no smearing but converge more slowly with the k-mesh. The density, the spin and orbital moments and the elements' shares have a Gaussian smearing of 0.1 eV. The PAW data and the cutoff, of 627 eV, are the defaults of the DFT code.", "The anisotropy is for 0 K, and includes the dipolar energy. We haven't tested the orbital moments against measurements. The anisotropy belongs to the distorted crystal, and can be quite different in space group I4/mmm, with which the relaxation began.", "The remaining notes are on the crystal's structure and ground state.", "The crystal's relaxation began in space group I4/mmm with 4 atoms in the primitive cell, and didn't keep that symmetry."]}, "run_times": {"this_property": ["r²SCAN single point (8 atoms, 490 k-points, spin-polarised): 24 s on 4 vCPUs (Intel Xeon).", "NumPy and SciPy, dipolar sum over the spin density: 3 s on 4 vCPUs (Intel Xeon).", "r²SCAN single point with force-theorem magnetic anisotropy, continued from the converged state (8 atoms, 490 k-points, 3,920-point k-mesh for the non-self-consistent bands, spin-polarised): 5.8 min on 4 vCPUs (Intel Xeon).", "Together these used 25 vCPU-minutes."]}}